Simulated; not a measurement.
{"property": "the formation energy and dipole of a step, from a vicinal face", "crystal": "WSi₂, in the C11b structure", "terrace": "(110)", "step": "the step along [3-31]", "vicinal_face": "(4 3 -3)", "PBEsol_sizes_ang": {"terraces' width": 7.91, "step's period": 7.84, "step's height": 2.27}, "series": ["The step along [3-31] on WSi₂(110), by the terraces' width", "The step along [3-31] between (110) terraces, on the (4 3 -3) faces of C11b crystals, by the crystal"], "method": "Plane-wave PAW DFT in VASP 6.6.1, in r²SCAN+rVV10, PBEsol, RPBE and LDA, with the datasets Si and W_sv (made for PBE), a cutoff of 400 eV and 0.3 eV of first-order Methfessel–Paxton smearing, from which the energies are extrapolated to none. In rVV10, b is 11.95. PBEsol relaxed the atoms, keeping their symmetry, until no force passed 0.009 eV/Å, with rough real-space projectors and 12 k-points in the whole zone. Each method's energy is a single point on that structure, stretched to the method's own bulk lattice, on 59 k-points in PBEsol and as dense a mesh in the others. Each slab's energy includes a small correction for the truncation of its Ewald sum. The runs have no spin. There is no spin–orbit, zero-point or thermal term. No reconstruction was tried, though some real faces and edges have one.", "definitions": "A vicinal face is a regular staircase of terraces and steps, each one layer high. The step's energy is the face's energy less that of its terraces, for each period or length of step, so it includes the steps' interaction at this spacing. The terraces' part is read from a straight line through the energies of relaxed flat slabs of 4 to 11 layers, whose single points have 625 k-points, at as many W atoms for the area projected on the terrace. That fit, and the mean that gives the terrace's work function, weight the thicker slabs more. No edge with partly filled rows or swapped atoms was tried. The dipole is the fall in the work function from the flat terrace's, times the face's area for each period of step and the vacuum's permittivity, and is positive with its positive end outward. Each slab was cut from the bulk crystal with a centre of inversion, so that its two faces are alike, and no atom is held. Lengths are in Å, and atoms are listed from the outermost in. Neighbours are those within 3.13 Å as cut. An atom's move and the mean change in its distances to them are from the slab as cut. Its d centre is the mean energy of its filled d states, relative to the Fermi level.", "known_errors": "This method missed our check against 13 measured step energies, some of which are free energies at high temperature. r²SCAN+rVV10's median error was 17% (PBEsol 11%, LDA 14%, RPBE 41%), within our mark of 20%, but only 61% of clearly different pairs came in the right order, where we asked for 80%. Its eight values on Cu, Ag, Pt and Pb were all within 20%, and two on TiN(100) within 31%. On Nb(110) it was five times the measured value, whose surface probably held oxygen. Its dipoles were 28% under the measured one on Cu(111), and 76% under on Pt(111). In PBEsol tests, steps' energies on Cu(111), Cu(100), Ru(0001), Mo(110) and Ir(111) stayed within ±1.5% in slabs 16 to 24 Å thick. Al's were up to 17% higher at 18 Å than at 24 Å with a denser k-mesh and wider smearing, and their dipoles were up to 3.5 times as large, or of the other sign. From 24 to 36 Å, four of Al's then stayed within ±3%, though their dipoles still moved by 10 to 28%. One on Ir(110) varied by ±9% from 18 to 30 Å, one on Pb(100) by ±10% from 18 to 24 Å, and one on Pb(111) by ±13% from 18 to 36 Å. On wide terraces of Cu and Ag, a k-mesh 1.7 times as dense each way moved them by 1 to 3%. Relaxing in each method moved those on Cu, Ru, Mo and TiN(100) by at most 0.5%. None of 13 steps found a lower structure when shaken in a cell twice as long.", "step_energy_meV_per_period": {"r²SCAN+rVV10": 1059, "PBEsol": 1077, "RPBE": 803, "LDA": 1099}, "step_energy_meV_per_ang": {"r²SCAN+rVV10": 134.9, "PBEsol": 137.4, "RPBE": 101.2, "LDA": 140.7}, "agreement": "The methods agree on its sign, and their range is 29% of their mean.", "changes_in_PBEsol's_energy_per_period_in_numerical_checks": {"a slab about 13 Å thick in place of 18": "+20 meV (2%)", "a k-mesh about 1.25 times as coarse each way": "+0 meV (0%)", "the two flat slabs of the nearest thicknesses in place of the line through all": "-19 meV (2%)"}, "trial_with_spin": "In r²SCAN+rVV10, on the relaxation's k-mesh and begun with 1 μB on each transition-metal atom, the thinner slab kept no moment over 0.05 μB.", "vicinal_face's_surface_energy_J_per_m2": {"r²SCAN+rVV10": 2.871, "PBEsol": 2.725, "RPBE": 2.244, "LDA": 2.787}, "vicinal_face's_work_function_eV": {"r²SCAN+rVV10": 4.31, "PBEsol": 4.34, "RPBE": 4.16, "LDA": 4.52}, "step_dipole_debye_per_period": {"r²SCAN+rVV10": -0.026, "PBEsol": 0.056, "RPBE": 0.022, "LDA": 0.058}, "change_in_PBEsol's_dipole_on_the_thinner_slab": "-0.013 debye (23%)", "in_PBEsol": {"missing_neighbours_per_period_beyond_the_terraces'": 6.0, "fall_in_the_step's_energy_by_relaxation_meV_per_period": 282, "slab": {"face": "(4 3 -3)", "atoms": {"W": 28, "Si": 56}, "thickness_in_the_terrace's_layers": 8.0, "cell_ang": [[7.842, 0.0, 0.0], [-1.934, 8.226, 0.0], [0.0, 0.0, 28.8]], "upper_face's_atoms_that_lack_neighbours": ["Si at 5.37 4.53 22.82; 6 neighbours; moved by +0.12 -0.11 +0.02; bonds -0.2%", "Si at 2.55 4.60 22.68; 6 neighbours; moved by -0.08 -0.04 -0.12; bonds -1.1%", "W at 0.04 4.63 22.66; 6 neighbours; moved by +0.02 -0.01 -0.14; bonds -3.6%; d centre -2.28 eV", "Si at 6.53 2.49 22.18; 8 neighbours; moved by -0.02 +0.02 +0.01; bonds -0.6%", "Si at 1.33 2.45 22.15; 8 neighbours; moved by +0.00 -0.03 -0.03; bonds -1.0%", "W at 3.91 2.52 22.05; 8 neighbours; moved by -0.03 +0.05 -0.13; bonds -1.4%; d centre -2.54 eV", "Si at 2.60 0.35 21.60; 8 neighbours; moved by -0.02 +0.05 +0.04; bonds +0.0%", "Si at 5.23 0.28 21.56; 8 neighbours; moved by -0.01 -0.02 +0.01; bonds +0.2%", "W at -0.01 0.35 21.42; 8 neighbours; moved by -0.02 +0.05 -0.13; bonds -1.7%; d centre -2.48 eV", "Si at -0.63 6.40 21.10; 9 neighbours; moved by -0.01 +0.04 +0.16; bonds +0.9%", "Si at 4.59 6.39 21.09; 9 neighbours; moved by -0.02 +0.03 +0.16; bonds +1.2%", "W at 2.00 6.35 20.91; 9 neighbours; moved by +0.01 -0.01 -0.03; bonds -0.4%; d centre -2.65 eV"]}}, "terrace's_surface_energy_J_per_m2": {"r²SCAN+rVV10": 2.713, "PBEsol": 2.556, "RPBE": 2.132, "LDA": 2.613}, "terrace's_work_function_eV": {"r²SCAN+rVV10": 4.3, "PBEsol": 4.38, "RPBE": 4.17, "LDA": 4.56}, "bulk_lattices_ang": {"r²SCAN+rVV10": {"a": 3.209, "c": 7.799}, "PBEsol": {"a": 3.204, "c": 7.819}, "RPBE": {"a": 3.242, "c": 7.893}, "LDA": {"a": 3.194, "c": 7.792}}, "run_times": ["r²SCAN+rVV10 fit of a bulk lattice, in VASP (3 atoms): 1,597 s on 16 vCPUs (AMD EPYC).", "PBEsol fit of a bulk lattice, in VASP (3 atoms): 336 s on 16 vCPUs (AMD EPYC).", "RPBE fit of a bulk lattice, in VASP (3 atoms): 430 s on 16 vCPUs (AMD EPYC).", "LDA fit of a bulk lattice, in VASP (3 atoms): 586 s on 16 vCPUs (Intel Xeon).", "PBEsol relaxation of a slab, in VASP, 3 runs (33 to 84 atoms): 827 to 1,255 s each on 32 vCPUs (AMD EPYC).", "r²SCAN+rVV10 single point of a slab, in VASP, 3 runs (33 to 84 atoms): 706 to 6,406 s each on 32 vCPUs (AMD EPYC).", "PBEsol relaxation of a slab, in VASP, 7 runs (12 to 30 atoms): 367 to 2,693 s each on 16 vCPUs (AMD EPYC).", "r²SCAN+rVV10 single point of a slab, in VASP, 7 runs (12 to 30 atoms): 937 to 8,452 s each on 16 vCPUs (AMD EPYC, Intel Xeon).", "PBEsol single point of a slab, in VASP, 4 runs (33 to 84 atoms): 1,471 to 3,161 s each on 32 vCPUs (AMD EPYC).", "PBEsol single point of a slab, in VASP, 7 runs (12 to 30 atoms): 338 to 1,881 s each on 16 vCPUs (AMD EPYC).", "RPBE single point of a slab, in VASP, 2 runs (33 to 84 atoms): 1,084 to 3,908 s each on 32 vCPUs (AMD EPYC, Intel Xeon).", "RPBE single point of a slab, in VASP, 7 runs (12 to 30 atoms): 368 to 2,678 s each on 16 vCPUs (AMD EPYC, Intel Xeon).", "LDA single point of a slab, in VASP, 2 runs (33 to 84 atoms): 1,688 to 3,196 s each on 32 vCPUs (AMD EPYC).", "LDA single point of a slab, in VASP, 7 runs (12 to 30 atoms): 410 to 2,634 s each on 16 vCPUs (AMD EPYC)."]}